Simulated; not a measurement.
{"formula": "SrTiF5", "space_group": "C2/c", "property": "relaxed structure and formation energy", "method": {"name": "r²SCAN+U (U = 1.4 eV on Ti)", "program": "dft", "known_error": "On oxides and halides with a U in our tests, it missed measured formation enthalpies by 0.03 eV per atom and volumes by 1% on average. Its competing phases and elements may have used any of our builds. Put on one zero, their energies agreed within 0.13 meV per atom in nine of ten, but about one magnetic run in fifty ended in another state."}, "notes": ["A learned potential took the relaxation's first steps, and DFT finished it. No distortion of lower symmetry was looked for, except any that an order of spins or orbitals brings, so the crystal may be unstable against one.", "The hull is built from a list of measured and predicted phases of these elements, in the same method. Most of those were relaxed by a learned potential and then loosely by DFT, which in a few left the potential's cell as it was.", "The energies of the metals with a U, and of O₂, F₂ and Cl₂, each have a shift that is fitted to measured formation enthalpies.", "In our tests on fluorides of Cr and Co, the method favoured the metal's higher valence by about 0.2 eV per metal atom, which bears on the energy above the hull.", "A label such as F1 counts that element's sites, in the structure's order.", "The formation energy is relative to fcc Sr (ferromagnetic in r²SCAN, unlike the real metal; the moments lower that metal by about 8 meV per Sr atom), Ti's fitted energy and F₂'s fitted energy.", "In our tests on five chlorides and bromides, the gap in r²SCAN with a U was up to 1.5 eV too narrow. We have tested no fluoride, whose gap may be several eV too narrow.", "r²SCAN+U can choose the wrong magnetic order, or give one to a crystal that really has none.", "A U can give moments to a compound with one d electron that really has none, as it does the metal SrVO₃, and VO₂, whose ions really pair."], "caution": "Some of these results are doubtful; see the notes after them.", "structure": {"cell": {"a": 6.808, "b": 7.237, "c": 7.594, "beta": 96.72}, "sites": [["Sr", "4e", 0, 0.485, 0.25], ["Ti", "4a", 0, 0, 0], ["F", "4e", 0, 0.1229, 0.25], ["F", "8f", 0.1125, 0.2128, 0.6177], ["F", "8f", 0.2172, 0.4321, 0.0176]], "relaxed_in": "r²SCAN+U (U = 1.4 eV on Ti)", "before_relaxation": {"source": "a calculated one from the Alexandria database", "space_group": "C2/c", "cell": {"a": 6.99, "b": 7.38, "c": 7.643, "beta": 96.03}, "sites": [["Sr", "4e", 0, 0.4865, 0.25], ["Ti", "4a", 0, 0, 0], ["F", "4e", 0, 0.1193, 0.25], ["F", "8f", 0.0993, 0.2168, 0.6096], ["F", "8f", 0.2197, 0.4383, 0.0161]]}}, "values": {"formation_energy_eV_per_atom": -3.913, "energy_above_hull_meV_per_atom": 31, "band_gap_eV": 2.28, "gap_is_direct": false, "least_direct_gap_eV": 2.31, "density_g_per_cm3": 4.12, "volume_Å3_per_atom": 13.27, "magnetic_order": "antiferromagnetic", "kind_of_order_is_decided_in_this_method": false, "net_moment_μB_per_formula_unit": 0.0, "dimensions_of_bonding": 3, "is_polar": false, "nearest_neighbours_Å": {"Ti–F": 1.9, "Sr–F": 2.44}, "neighbours": {"Sr": "9 F (7 at 2.44 to 2.62 and 2 at 3.07 Å) [2 more F at 3.43 Å]", "Ti": "6 F (2 at 1.90, 2 at 2.01 and 2 at 2.10 Å) [TiF₆ octahedron, uneven bonds, angles 84 to 96°]", "F1": "2 Ti at 2.10 Å (130° apart) and 1 Sr at 2.62 Å", "F2": "1 Ti at 1.90 Å and 2 Sr at 2.56 and 3.07 Å", "F3": "1 Ti at 2.01 Å and 2 Sr at 2.44 and 2.46 Å"}, "shortest_distances_of_other_pairs_Å": {"Sr–Ti": 3.7, "Ti–Ti": 3.8, "Sr–Sr": 3.8}, "lowest_mixture_of_other_formulas": [{"formula": "Sr2TiF7", "space_group": "P2_1/c", "share_of_atoms": 0.714, "formation_energy_eV_per_atom": -4.049, "structure_is_by_analogy": true}, {"formula": "TiF3", "space_group": "C2/c", "share_of_atoms": 0.286, "formation_energy_eV_per_atom": -3.682, "structure_is_from": "the Materials Project"}], "energy_above_that_mixture_meV_per_atom": 31}, "notes_on_the_results": {"notes": ["The lowest orders that were compared lie within 1 meV per magnetic atom of each other, so in this method the crystal would order only below about 10 K, if at all, unless other pairs of spins couple more strongly.", "In a separate calculation of its elastic constants at 0 K, a strain lowered the structure's energy, so it came out mechanically unstable. These values are for it undistorted.", "Through its 9 F, Sr shares edges with 2 Sr and 2 Ti, and corners with 4 Sr and 6 Ti. Through its 6 F, Ti shares edges with 2 Sr, and corners with 6 Sr and 2 Ti (Ti–F–Ti 130°).", "Another structure of this formula, one from the Materials Project in space group P2_1/c, lies 26 meV per atom below the crystal. That structure has a formation energy of −3.938 eV per atom and 13.7 Å³ per atom, and is listed with 56 atoms in its primitive cell. On its own mesh of k-points, that structure's gap is 2.0 eV in r²SCAN+U (a full calculation may find another magnetic order, and a gap that differs by about 1 eV).", "The magnetic order is undecided, since the lowest states are too close to rank with confidence.", "The gap depends on the order: in r²SCAN+U and on the same k-points, another state, with a net moment of 1.0 μB per formula unit, has a gap that is 0.13 eV narrower.", "Occupations of the d shells' natural orbitals, out of 1 for each spin, with U = 1.4 eV on Ti: Ti, majority 0.99, 0.21, 0.15, 0.10 × 2 and minority 0.19, 0.14, 0.09 × 2, 0.06.", "The electrons with a U may settle in several states, and this is the lowest that a search found in this cell.", "The band gap is indirect, from the zone-boundary point k = (0.5, 0.5, −0.5) to the zone-boundary point k = (0, 1, 0). The least direct gap lies at the zone-boundary point k = (0.5, 0.5, 0). Here k is in the reciprocal axes of the conventional cell."]}, "run_times": {"relaxation_and_ground_state": ["The learned potential PET-MAD, first guess at the structure, which DFT may not use (14 atoms): 17 s on 4 vCPUs (AMD EPYC).", "r²SCAN+U single point, 12 runs: from 6 s (14 atoms, 30 k-points, light settings) to 21 s (28 atoms, 16 k-points, spin-polarised, light settings) on 4 vCPUs (AMD EPYC), summing to 2.8 min.", "r²SCAN+U single point, 4 runs (spin-polarised): from 7 s (28 atoms, 16 k-points, light settings) to 19 s (14 atoms, 216 k-points) on 16 vCPUs (AMD EPYC), summing to 48 s.", "r²SCAN+U search for the lowest filling of the orbitals, 2 runs (14 atoms, 16 k-points, spin-polarised, light settings): 13 to 84 s each on 4 vCPUs (AMD EPYC).", "r²SCAN+U relaxation (14 atoms, 75 k-points, spin-polarised, 7 steps): 13 s on 16 vCPUs (AMD EPYC).", "r²SCAN+U single point with band energies, 2 runs (14 atoms, 216 k-points, spin-polarised): 23 s (bands at 82 k-points) and 26 s (bands at 198 k-points) on 16 vCPUs (AMD EPYC).", "Together these used 48 vCPU-minutes."]}}